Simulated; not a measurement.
{"formula": "Ca2Ni2GaC", "space_group": "Immm", "property": "Bader charges", "method": {"name": "r²SCAN, with Bader's analysis of the density", "program": "our DFT code", "known_error": "In our tests on over 100 crystals, our DFT code's and VASP's mean charges of an element differed by 0.01 e in the median, and by about 0.3 e at most, in perchlorates, where our DFT code's match a calculation with all the electrons."}, "notes": ["A Bader charge is not an oxidation state: in a salt it's usually smaller, and in an alloy it also counts how the atoms share the space.", "Our own script averages the atoms' charges, and gives any maximum of the density on a bond between two like atoms of a non-metal or metalloid to those atoms.", "Electrons between the atoms, as in an electride, count as an atom's unless the density has a maximum there."], "values": {"mean_charges_e": {"Ca": 1.4, "Ni": -0.55, "Ga": -0.32, "C": -1.38}, "mean_basin_volumes_Å3": {"Ca": 14.3, "Ni": 19.6, "Ga": 23.0, "C": 16.0}}, "structure": {"cell": {"a": 3.992, "b": 6.082, "c": 8.795}, "sites": [["Ca", "4i", 0, 0, 0.3111], ["Ni", "4g", 0, 0.211, 0], ["Ga", "2b", 0, 0.5, 0.5], ["C", "2d", 0.5, 0, 0.5]], "relaxed_in": "r²SCAN", "starting_structure": "a calculated one, made by putting other elements into a structure from the Materials Project or the Crystallography Open Database and relaxing it with the learned potential PET-OMat"}, "ground_state": {"method": "r²SCAN", "program": "our DFT code", "energy_above_hull_meV_per_atom": 0, "magnetic_order": "none"}, "run_times": {"this_property": ["Our DFT code, r²SCAN single point with Bader charges (6 atoms, 864 k-points): 20 s on 4 vCPUs (AMD EPYC)."]}}